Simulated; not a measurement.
{"formula": "MnFeNiSn", "space_group": "F-43m", "property": "Bader charges", "method": {"name": "r²SCAN, with Bader's analysis of the density", "program": "our DFT code", "known_error": "In our tests on over 100 crystals, our DFT code's and VASP's mean charges of an element differed by 0.01 e in the median, and by about 0.3 e at most, in perchlorates, where our DFT code's match a calculation with all the electrons."}, "notes": ["Sites are numbered by element in the order of the structure's list, and are given only where an element's atoms differ by 0.05 e or more.", "A range is over the atoms of one site, which the magnetic order or its distortion makes unlike.", "A Bader charge is not an oxidation state: in a salt it's usually smaller, and in an alloy it also counts how the atoms share the space.", "Our own script averages the atoms' charges, and gives any maximum of the density on a bond between two like atoms of a non-metal or metalloid to those atoms.", "Electrons between the atoms, as in an electride, count as an atom's unless the density has a maximum there.", "The values leave out spin–orbit coupling.", "The remaining notes are on the crystal's structure and ground state.", "r²SCAN puts the magnetic metals Cr, Fe and Co too low in energy beside many of their compounds, so one that has been made can seem unstable, most of all where that element is among its competing phases.", "r²SCAN can give a metal moments that are too large, or that the real one lacks, and can choose the wrong order."], "caution": "The crystal's structure or ground state is in some doubt; see the notes after the results.", "values": {"mean_charges_e": {"Mn": 0.53, "Fe": -0.15, "Ni": -0.48, "Sn": 0.1}, "charges_of_unlike_sites_e": {"Fe": {"from": -0.18, "to": -0.06}}, "mean_basin_volumes_Å3": {"Mn": 11.6, "Fe": 12.8, "Ni": 13.3, "Sn": 17.1}}, "structure": {"cell": {"a": 6.032}, "sites": [["Mn", "4a", 0, 0, 0], ["Fe", "4c", 0.25, 0.25, 0.25], ["Ni", "4d", 0.75, 0.75, 0.75], ["Sn", "4b", 0.5, 0.5, 0.5]], "relaxed_in": "r²SCAN", "starting_structure": "a calculated one from the Open Quantum Materials Database"}, "ground_state": {"method": "r²SCAN", "program": "our DFT code", "energy_above_hull_meV_per_atom": 97, "magnetic_order": "ferrimagnetic"}, "notes_on_the_results": {"notes": ["The remaining notes are on the crystal's structure and ground state.", "In its magnetic order, a distortion shifts atoms by up to 0.02 Å, which is averaged out in the structure that is given."]}, "run_times": {"this_property": ["Our DFT code, r²SCAN single point with Bader charges (16 atoms, 1,024 k-points, spin-polarised): 82 s on 16 vCPUs (AMD EPYC)."]}}